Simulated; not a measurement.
{"formula": "HgS", "space_group": "P3_221", "property": "point defect", "of": {"defect": "Hg on S's site"}, "method": {"name": "HSE06 supercell at one k-point, with the atoms relaxed from where r²SCAN+rVV10 left them after a search in PBEsol, and corrected for its size, with r²SCAN+rVV10's changes of energy in a larger supercell of 144 atoms", "program": "VASP 6.6.1, with our DFT code for the band gap and the permittivities, and pydefect 0.10.1 for the correction", "known_error": "This sort of defect wasn't checked systematically, but donors' levels deeper than 0.1 eV were 0.3 eV from measured ones on average, and anion vacancies' 0.5 eV; those tests had no larger supercell and no relaxation in the hybrid."}, "notes": ["Charges from +2 to −4 were calculated, in a supercell of 54 atoms whose images lie 12.0 Å apart. There, at one mean-value k-point, away from Γ, VASP relaxed 39 defect structures with PBEsol, and then, with r²SCAN+rVV10, the best at each charge that the defect held. A relaxation stops, often at its first step in the second functional, once it is predicted to gain under 4 meV more in the first or 8 meV in the second, and that gain is counted. One that runs out of steps may have up to 50 meV left. The size correction (after Kumagai and Oba) uses a static permittivity of 15 to 21 by axis.", "Only the nearest neighbours are listed, so longer bonds may be left out.", "The remaining notes are on the crystal's structure and ground state.", "The gap in r²SCAN+rVV10 is typically 20 to 30% too narrow, by our tests."], "caution": "Some of these results are doubtful; see the notes after them.", "values": {"host_band_gap_eV": 2.3, "stable_charges": [2, 0, -2], "further_charges_may_be_stable": true, "transition_levels": [{"charges": "+2/0", "above_valence_band_eV": 1.17, "below_conduction_band_eV": 1.14}, {"charges": "0/-2", "above_valence_band_eV": 2.15, "below_conduction_band_eV": 0.15}]}, "structure": {"cell": {"a": 4.161, "c": 9.534}, "sites": [["Hg", "3a", 0.2768, 0, "2/3"], ["S", "3b", 0.5076, 0, "1/6"]], "relaxed_in": "r²SCAN+rVV10", "starting_structure": "a measured one from the Crystallography Open Database"}, "ground_state": {"method": "r²SCAN+rVV10", "program": "our DFT code", "energy_above_hull_meV_per_atom": 0, "magnetic_order": "none"}, "notes_on_the_results": {"notes": ["VASP then relaxed the perfect cell and seven of the defect's structures in HSE06, on the same lattice but without dispersion forces. The perfect cell's atoms moved by up to 0.03 Å, which gained 0.07 eV, and the defect's structures were given the same moves beforehand. The valence-band top is the perfect cell's highest level, moved by r²SCAN's step from its k-point to the true top. The gap of 2.30 eV is HSE06's by our DFT code on r²SCAN's structure, plus the 0.09 eV by which relaxing widened it at the cell's k-point. These values leave out spin–orbit coupling, which narrows the ground state's gap by 0.02 eV.", "With r²SCAN+rVV10, VASP also relaxed the states that are stable or nearly so in a larger supercell, of 144 atoms whose images lie 15.7 Å apart, and corrected them likewise. That changed their energies by +0.21 eV at +2, +0.07 eV at +1, −0.14 eV at 0, −0.20 eV at −1, −0.11 eV at −2, −0.20 eV at −3 and −0.13 eV at −4. HSE06 wasn't run in that cell, and its energies at those charges are given the same changes.", "As the Fermi level rises through the gap, the defect's charge goes from +2 to 0, then −2. (+2/0) lies 1.17 eV above the valence-band top and 1.14 eV below the conduction-band bottom. It takes more than one electron at once, but there the charge +1 lies 0.05 eV higher, so near that a negative U isn't shown. (0/−2) lies 2.15 eV above the valence-band top and 0.15 eV below the conduction-band bottom. It takes more than one electron at once, but there the charge −1 lies 0.04 eV higher, so near that a negative U isn't shown.", "Counting from the valence-band top, the study from r²SCAN+rVV10's energies, in HSE06's gap of 2.21 eV on r²SCAN's structure, has (+2/0) at 1.07 eV; (0/−1) at 1.96 eV; (−1/−2) at 2.09 eV.", "At a charge of −2, it has 3 Hg at 2.63 to 2.70 Å, where S had 2 Hg at 2.37 Å, and one Hg atom has moved 0.9 Å off its site. At a charge of 0, it has 2 Hg at 2.63 Å, where S had 2 Hg at 2.37 Å, and lies 0.3 Å off the site. At a charge of +2, it has 6 Hg at 2.91 to 3.53 Å, where S had 6 Hg at 2.37 to 3.29 Å, and lies 0.3 Å off the site, and 2 Hg atoms have moved 0.9 Å away from the defect's site.", "At a charge of −4 it can rearrange, but the best such structure that was found misses being stable by 0.30 eV where it comes nearest: it has 6 Hg at 2.66 to 3.23 Å, where S had 3 Hg at 2.37 to 3.29 Å, and 2 Hg atoms have moved 0.6 to 0.7 Å off their sites.", "The defect's own relaxation in HSE06 gained 0.02 eV at +2, 0.01 eV at +1, 0.02 eV at 0, 0.01 eV at −1, 0.02 eV at −2, 0.04 eV at −3 and 0.03 eV at −4.", "The following capture's numbers are only for information, and aren't settled, since one of its two states isn't counted as stable. At a charge of +1 the defect can capture an electron from the conduction-band bottom, which frees 1.19 eV. The atoms then move, by 5.0 amu^½ Å in mass-weighted distance, and give 0.40 eV to phonons, so the emission peaks at 0.79 eV. Of that relaxation, 0.12 eV is the correction for the cell's size, mostly for the ions' polarisation beyond it. The motion and its forces are only those within the cell. By the forces that set off that motion, the phonons' mean energy is 19 meV, and so the Huang–Rhys factor is 21. That makes the band 0.21 eV wide at half its height in the cold, and 0.35 eV at 300 K. The two states' parabolas cross 0.39 eV up, which is the classical barrier to capture without light. Any error in HSE06's gap passes into these energies. This capture is at the level (+1/0), 1.11 eV above the valence-band top and 1.19 eV below the conduction-band bottom. That isn't among the levels above, since the state at a charge of +1 misses being stable by 0.05 eV where it comes nearest. In that state, with one unpaired electron and 58% of the atoms' spin on three Hg and one S, it has 2 Hg at 2.70 to 2.73 Å, where S had 2 Hg at 2.37 Å, and lies 0.3 Å off the site, and 2 Hg atoms have moved 0.6 to 0.7 Å away from the defect's site.", "That near the conduction-band bottom, and at so high a charge, (0/−2) may not lie in the gap at all, given the error of the correction for the cell's size."]}, "run_times": {"this_property": ["Our DFT code, r²SCAN single point, 2 runs (6 atoms): 6 s (72 k-points) and 11 s (300 k-points) on 4 vCPUs (AMD EPYC).", "Our DFT code, r²SCAN single point with band energies, 4 runs (6 atoms): from 6 s (72 k-points, bands at 12 k-points) to 11 s (72 k-points, bands at 69 k-points) on 4 vCPUs (AMD EPYC), summing to 30 s.", "Our DFT code, HSE06 single point with band energies (6 atoms, 72 k-points, bands at 2 k-points): 20 s on 16 vCPUs (AMD EPYC).", "Our DFT code, r²SCAN DFPT Γ-point phonons, permittivity and Born charges with their ground state (6 atoms, 144 k-points, further k-points of its own for the field's response): 19 s on 16 vCPUs (AMD EPYC).", "pydefect, finite-size charge corrections, 49 runs: 2 to 3 s each on 4 vCPUs, summing to 1.7 min.", "Its runs, timed or not, include those on the perfect crystal, and the semilocal search for the defect's structures."]}}